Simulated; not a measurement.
{"formula": "BaLa2CdO5", "space_group": "I4/mcm", "property": "relaxed structure and formation energy", "method": {"name": "r²SCAN", "program": "dft", "known_error": "On oxides and halides in our tests, it missed measured formation enthalpies by 0.07 eV per atom and volumes by 1% on average. Its competing phases and elements may have used any of our builds. Put on one zero, their energies agreed within 0.13 meV per atom in nine of ten, but about one magnetic run in fifty ended in another state."}, "notes": ["A learned potential took the relaxation's first steps, and DFT finished it. No distortion of lower symmetry was looked for, except any that an order of spins or orbitals brings, so the crystal may be unstable against one.", "The hull is built from a list of measured and predicted phases of these elements, in the same method. Most of those were relaxed by a learned potential and then loosely by DFT, which in a few left the potential's cell as it was.", "A label such as O1 counts that element's sites, in the structure's order.", "The formation energy is relative to bcc Ba, double hcp La, hcp Cd and O₂ molecules.", "Our list of phases has no other structure of this formula, so none was compared.", "The gap in r²SCAN is typically 20 to 30% too narrow, by our tests."], "structure": {"cell": {"a": 6.942, "c": 12.258}, "sites": [["Ba", "4a", 0, 0, 0.25], ["La", "8h", 0.1744, 0.6744, 0], ["Cd", "4b", 0, 0.5, 0.25], ["O", "4c", 0, 0, 0], ["O", "16l", 0.1546, 0.6546, 0.3726]], "relaxed_in": "r²SCAN", "before_relaxation": {"source": "a calculated one from the Alexandria database", "space_group": "I4/mcm", "cell": {"a": 6.994, "c": 12.388}, "sites": [["Ba", "4a", 0, 0, 0.25], ["La", "8h", 0.1762, 0.6762, 0], ["Cd", "4b", 0, 0.5, 0.25], ["O", "4c", 0, 0, 0], ["O", "16l", 0.1551, 0.6551, 0.3734]]}}, "values": {"formation_energy_eV_per_atom": -2.907, "energy_above_hull_meV_per_atom": 52, "cohesive_energy_eV_per_atom": 5.7, "band_gap_eV": 3.29, "gap_is_direct": false, "least_direct_gap_eV": 3.37, "density_g_per_cm3": 6.83, "volume_Å3_per_atom": 16.41, "magnetic_order": "none", "dimensions_of_bonding": 3, "is_polar": false, "nearest_neighbours_Å": {"Cd–O": 2.14, "La–O": 2.29, "Ba–O": 3.03}, "neighbours": {"Ba": "10 O (8 at 3.03 and 2 at 3.06 Å)", "La": "8 O (2 at 2.29, 2 at 2.56 and 4 at 2.77 Å) and 1 La at 3.42 Å", "Cd": "4 O at 2.14 Å [CdO₄ tetrahedron, angles 91 to 120°]", "O1": "4 La at 2.56 Å and 2 Ba at 3.06 Å", "O2": "1 Cd at 2.14 Å, 3 La (1 at 2.29 and 2 at 2.77 Å) and 2 Ba at 3.03 Å"}, "shortest_distances_of_other_pairs_Å": {"Ba–Cd": 3.47, "La–Cd": 3.51, "Ba–La": 4.0}, "lowest_mixture_of_other_formulas": [{"formula": "La2O3", "space_group": "P-3m1", "share_of_atoms": 0.556, "formation_energy_eV_per_atom": -3.683, "structure_is_from": "the Materials Project"}, {"formula": "BaCdO2", "space_group": "Pnma", "share_of_atoms": 0.444, "formation_energy_eV_per_atom": -2.054, "structure_is_from": "the Materials Project"}], "energy_above_that_mixture_meV_per_atom": 52}, "notes_on_the_results": {"notes": ["Through its 10 O, Ba shares faces with 8 La, edges with 4 Ba and 4 Cd, and corners with 2 Ba and 8 La. Through its 8 O, La shares faces with 4 Ba and 5 La, edges with 2 Cd, and corners with 4 Ba, 2 La and 2 Cd. Through its 4 O, Cd shares edges with 4 Ba and 4 La, and corners with 4 La.", "No moments survive from a start with parallel spins.", "The band gap is indirect, from Γ to the zone-boundary point k = (0, 0, 1). The least direct gap lies at the zone-boundary point k = (0, 0, 1). Here k is in the reciprocal axes of the conventional cell."]}, "run_times": {"relaxation_and_ground_state": ["The learned potential PET-MAD, first guess at the structure, which DFT may not use (18 atoms): 14 s on 4 vCPUs (AMD EPYC).", "r²SCAN single point, 2 runs (18 atoms): 15 s (32 k-points, spin-polarised) and 18 s (147 k-points) on 4 vCPUs (Intel Xeon).", "r²SCAN relaxation (18 atoms, 32 k-points, 5 steps): 13 s on 4 vCPUs (Intel Xeon).", "r²SCAN single point with band energies (18 atoms, 32 k-points, bands at 43 k-points): 10 s on 16 vCPUs (Intel Xeon).", "r²SCAN single point with band energies (18 atoms, 32 k-points, bands at 11 k-points): 14 s on 4 vCPUs (Intel Xeon).", "Together these used 7.6 vCPU-minutes."]}}